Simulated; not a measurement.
{"formula": "Y8Bi3SbTe4", "space_group": "R-3m", "property": "Mössbauer parameters", "of": {"nucleus": "121Sb"}, "method": {"name": "r²SCAN+rVV10", "program": "dft", "known_error": "In our tests its isomer shifts missed 16 measured ones by 0.5 mm/s on average, and its quadrupole couplings missed 83 measured ones of various elements, three of them Sb's, by 10% in the median."}, "notes": ["The parameters are for atoms at rest. Velocities are for the γ ray of 37.13 keV. The coupling is eQVzz, for the ground level's tabulated quadrupole moment Q of −543 mb (Stone, IAEA, INDC(NDS)-0833, 2021).", "The isomer shift is against InSb, from the density at the nucleus by a straight line that is fitted to the measured shifts of 16 sites. In our tests that line put InSb itself at +0.47 mm/s, and not at zero. How well it ranks similar crystals hasn't been tested.", "Spin–orbit coupling is left out, which can move the gradients at and beside Bi, Sb and Te. In our tests it moved some heavy elements' by next to nothing, and Bi's in Bi₂Se₃ by over half."], "values": {"sites": {"Sb": {"isomer_shift_mm_per_s": 1.72, "quadrupole_coupling_mm_per_s": -0.69, "Vzz_1e21_V_per_m2": 1.58, "asymmetry": 0, "Vzz_axis": "along c"}}}, "structure": {"cell": {"a": 8.786, "c": 21.431}, "sites": [["Y", "6c", 0, 0, 0.249], ["Y", "18h", 0.1647, 0.8353, 0.5813], ["Bi", "9d", 0.5, 0, 0.5], ["Sb", "3b", 0, 0, 0.5], ["Te", "3a", 0, 0, 0], ["Te", "9e", 0.5, 0, 0]], "relaxed_in": "r²SCAN+rVV10", "starting_structure": "a calculated one from the Alexandria database"}, "ground_state": {"method": "r²SCAN+rVV10", "program": "dft", "energy_above_hull_meV_per_atom": 6, "magnetic_order": "none"}, "notes_on_the_results": {"notes": ["By Löwdin's projections, Sb's valence shell holds 1.51 s and 4.01 p electrons, of which the p orbital along the axis of Vzz holds 1.34 electrons, and the two across it 1.34 each on average. These counts move charge from anions to cations, so they compare only between sites with like neighbours, and to about 0.03 electron. In our tests an imbalance of under 0.2 electron followed the gradient poorly. In a few test crystals an s electron was worth about −19 mm/s of shift, and a p electron +1."]}, "run_times": {"this_property": ["r²SCAN+rVV10 single point with electric field gradients, 2 runs (16 atoms): 18 s (6×6×6 k-mesh) and 27 s (432 k-points) on 16 vCPUs.", "r²SCAN+rVV10 single point (16 atoms, 8×8×8 k-mesh): 41 s on 16 vCPUs (Intel Xeon).", "Together these used 23 vCPU-minutes."]}}